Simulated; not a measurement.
{"formula": "Ti3PtC", "space_group": "Imma", "property": "Bader charges", "method": {"name": "r²SCAN, with Bader's analysis of the density", "program": "our DFT code", "known_error": "In our tests on over 100 crystals, our DFT code's and VASP's mean charges of an element differed by 0.01 e in the median, and by about 0.3 e at most, in perchlorates, where our DFT code's match a calculation with all the electrons."}, "notes": ["A Bader charge is not an oxidation state: in a salt it's usually smaller, and in an alloy it also counts how the atoms share the space.", "Our own script averages the atoms' charges, and gives any maximum of the density on a bond between two like atoms of a non-metal or metalloid to those atoms.", "Electrons between the atoms, as in an electride, count as an atom's unless the density has a maximum there.", "The values leave out spin–orbit coupling."], "structure": {"cell": {"a": 5.877, "b": 8.231, "c": 5.862}, "sites": [["Ti", "4e", 0, 0.25, 0.0803], ["Ti", "8g", 0.25, 0.544, 0.25], ["Pt", "4e", 0, 0.25, 0.5086], ["C", "4a", 0, 0, 0]], "relaxed_in": "r²SCAN", "starting_structure": "a calculated one from the Open Quantum Materials Database"}, "values": {"mean_charges_e": {"Ti": 1.56, "Pt": -2.51, "C": -2.16}, "mean_basin_volumes_Å3": {"Ti": 9.7, "Pt": 28.7, "C": 13.2}}, "ground_state": {"method": "r²SCAN", "program": "our DFT code", "energy_above_hull_meV_per_atom": 0, "magnetic_order": "none"}, "run_times": {"this_property": ["Our DFT code, r²SCAN single point with Bader charges (10 atoms, 576 k-points): 43 s on 4 vCPUs (Intel Xeon)."]}}